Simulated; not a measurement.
{"formula": "TaNbS4", "space_group": "Pm", "property": "one free layer's structure and bands, and the energy to peel it off the crystal", "method": {"name": "r²SCAN+rVV10, with HSE06 for the gap that is marked so", "program": "dft", "known_error": "Layers with moments or a Hubbard U are all but untested against measurement, and in our tests of r²SCAN+rVV10 on others its exfoliation energies lay within the wide scatter of measurements for three crystals and 35% under the one measurement for a fourth, the gaps of 11 monolayers were on average a fifth narrower than tunnelling spectra give on a substrate (which itself narrows them), and the ionisation energies of three dichalcogenides were within 0.15 eV of the usual values on a substrate, so that with the narrow gaps their affinities came out 0.4 to 0.6 eV too large, while wide-gap BN's ionisation energy was 1.5 eV too small. Those tests were all without HSE06."}, "notes": ["The gap is called direct or indirect in the zone of the layer's magnetic cell.", "X lies along the layer's a, and Y along its b.", "The layer's other figures leave out spin–orbit coupling.", "The free layer keeps the order of spins that it has within the crystal, and no other was tried.", "The shortest contact between the crystal's layers is S–S.", "The layer was relaxed with about 14 Å of vacuum between its images, keeping its symmetry, and wasn't tested for distortions or unstable vibrations. Its cell is converged to about 0.3% by its stress, with any steps made between relaxations in fixed cells.", "The space group and the ground state are the bulk crystal's, as are the sizes of the errors in the later notes, though their warnings about the method hold for the layer too.", "The remaining notes are on the crystal's structure and ground state.", "r²SCAN+rVV10 can choose the wrong magnetic order, or give one to a crystal that really has none."], "caution": "Some of these results are doubtful; see the notes after them.", "structure": {"free_layer": {"layer_group_in_its_standard_setting": "pm2m", "cell": {"a": 3.332, "b": 11.549, "gamma": 90.0}, "columns": ["element", "x", "y", "height_Å", "moment_within_its_sphere_μB"], "atoms": [["Ta", 0.0, 0.0819, 0.0, 0.1], ["Ta", 0.0, 0.5819, 0.0, -0.1], ["Nb", 0.5, 0.3338, 0.0, -0.48], ["Nb", 0.5, 0.8338, 0.0, 0.48], ["S", 0.0, 0.418, -1.569, 0.0], ["S", 0.0, 0.9181, -1.569, 0.0], ["S", 0.5, 0.1661, -1.55, 0.0], ["S", 0.5, 0.6661, -1.55, 0.0], ["S", 0.5, 0.1661, 1.55, 0.0], ["S", 0.5, 0.6661, 1.55, 0.0], ["S", 0.0, 0.418, 1.569, 0.0], ["S", 0.0, 0.9181, 1.569, 0.0]], "relaxed_in": "r²SCAN+rVV10"}, "bulk_crystal": {"cell": {"a": 5.774, "b": 3.332, "c": 6.441, "beta": 107.4}, "sites": [["Ta", "1a", 0, 0, 0], ["Nb", "1b", 0.5038, 0.5, 0], ["S", "1a", 0.587, 0, 0.7445], ["S", "1a", 0.7573, 0, 0.2547], ["S", "1b", 0.0841, 0.5, 0.7475], ["S", "1b", 0.2524, 0.5, 0.2518]], "relaxed_in": "r²SCAN+rVV10", "starting_structure": "a calculated one, made by putting other elements into a structure from the Materials Project or the Crystallography Open Database and relaxing it with the learned potential PET-OMat"}}, "values": {"exfoliation_energy_meV_per_Å2": 22.0, "exfoliation_energy_meV_per_atom": 71, "layer_band_gap_eV": 0.29, "layer_gap_is_direct": null, "layer_least_direct_gap_eV": 0.37, "layer_least_direct_gap_at": "Γ", "layer_band_gap_hse06_eV": 0.72, "layer_band_gap_with_spin_orbit_eV": 0.23, "layer_ionisation_energy_eV": 6.25, "layer_electron_affinity_eV": 5.95, "layer_magnetic_order": "antiferromagnetic", "layer_thickness_between_outermost_nuclei_Å": 3.14, "layer_strain_when_freed_percent": 0.0, "layer_spacing_in_the_crystal_Å": 6.15, "shortest_contact_between_layers_Å": 3.57}, "ground_state": {"method": "r²SCAN+rVV10", "program": "dft", "energy_above_hull_meV_per_atom": 0, "magnetic_order": "antiferromagnetic"}, "notes_on_the_results": {"notes": ["The layer's gap comes out indirect, with its valence top at Γ and its conduction bottom at a point 0.8 of the way from Γ to X, but by under 0.1 eV, too little for the method to settle.", "In HSE06, by the DFT code, at the same positions and without spin–orbit coupling, the layer's gap is 0.72 eV. The crystal's gap in HSE06 is 0.61 eV.", "In the DFT code's r²SCAN+rVV10, the layer's gap is 0.23 eV with spin–orbit coupling and 0.29 eV without. The run with the coupling was started with the spins along the layer's normal.", "The cell given is the layer's magnetic one, with 2 times the area of its chemical cell.", "The remaining notes are on the crystal's structure and ground state.", "Calculated moments can open a gap as narrow as this crystal's in one that is really a metal, as r²SCAN's do in TaSe₂, though a real gap may also be wider."]}, "run_times": {"this_property": ["r²SCAN+rVV10 single point, 6 runs (12 atoms, spin-polarised): from 11 s (30 k-points, cell with vacuum) to 20 s (180 k-points) on 16 vCPUs (AMD EPYC), summing to 92 s.", "r²SCAN+rVV10 single point (12 atoms, 30 k-points, spin-polarised, cell with vacuum): 43 s on 4 vCPUs (AMD EPYC).", "r²SCAN+rVV10 relaxation in a fixed cell, 3 runs (12 atoms, 30 k-points, spin-polarised, cell with vacuum): from 13 s (4 steps) to 15 s (5 steps) on 16 vCPUs (AMD EPYC), summing to 41 s.", "r²SCAN+rVV10 single point with band energies, 5 runs (12 atoms, spin-polarised, cell with vacuum): from 16 s (24 k-points, bands at 14 k-points) to 42 s (30 k-points, bands at 63 k-points) on 16 vCPUs (AMD EPYC), summing to 2.1 min.", "HSE06 single point with band energies, 2 runs (12 atoms, 10 k-points, spin-polarised, cell with vacuum): 31 s (bands at 3 k-points) and 55 s (bands at 6 k-points) on 32 vCPUs (AMD EPYC).", "HSE06 single point with band energies, 2 runs (12 atoms, 40 k-points, spin-polarised): 56 s (bands at 5 k-points) and 61 s (bands at 7 k-points) on 16 vCPUs (AMD EPYC).", "PBEsol+U single point, 2 runs (12 atoms, spin-polarised): 6 s (15 k-points) and 11 s (6 k-points, cell with vacuum) on 4 vCPUs (AMD EPYC).", "HSE06 single point (12 atoms, 10 k-points, spin-polarised, cell with vacuum): 2.2 min on 32 vCPUs (AMD EPYC).", "HSE06 single point (12 atoms, 40 k-points, spin-polarised): 2.9 min on 16 vCPUs (AMD EPYC).", "r²SCAN+rVV10+SOC single point with band energies (12 atoms, 24 k-points, bands at 14 k-points, cell with vacuum): 2.5 min on 16 vCPUs (AMD EPYC).", "Together these used 5.2 vCPU-hours."]}}